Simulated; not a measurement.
{"formula": "BaCa2MgSi2O8", "space_group": "P-3", "property": "point defect", "of": {"defect": "F on O's site", "site": ["O", "2d", "1/3", "2/3", 0.0085]}, "method": {"name": "HSE06 supercell at one k-point, with the atoms held where r²SCAN left them after a search in PBEsol, and corrected for its size", "program": "VASP 6.6.1, with our DFT code for the band gap and the permittivities, and pydefect 0.10.1 for the correction", "known_error": "Twenty donors' levels were 0.13 eV from measured ones on average, but the eight deeper than 0.1 eV were 0.3 off and the worst 1.2."}, "notes": ["Only the nearest neighbours are listed, so longer bonds may be left out.", "The remaining notes are on the crystal's structure and ground state.", "The gap in r²SCAN is typically 20 to 30% too narrow, by our tests."], "caution": "Some of these results are doubtful; see the notes after them.", "structure": {"cell": {"a": 5.425, "c": 6.8}, "sites": [["Ba", "1a", 0, 0, 0], ["Ca", "2d", "1/3", "2/3", 0.3407], ["Mg", "1b", 0, 0, 0.5], ["Si", "2d", "1/3", "2/3", 0.7727], ["O", "2d", "1/3", "2/3", 0.0085], ["O", "6g", 0.1163, 0.3544, 0.6752]], "relaxed_in": "r²SCAN", "starting_structure": "a measured one from the Crystallography Open Database"}, "values": {"host_band_gap_eV": 6.93, "stable_charges": [1, -1], "transition_levels": [{"charges": "+1/-1", "above_valence_band_eV": 5.45, "below_conduction_band_eV": 1.48}]}, "ground_state": {"method": "r²SCAN", "program": "our DFT code", "energy_above_hull_meV_per_atom": 0, "magnetic_order": "none"}, "notes_on_the_results": {"notes": ["Charges from +1 to −1 were calculated, in a supercell of 112 atoms whose images lie 10.9 Å apart. There, at one mean-value k-point, away from Γ, VASP relaxed ten defect structures with PBEsol, and then, with r²SCAN, the best at each charge that the defect held. A relaxation stops, often at its first step in the second functional, once it is predicted to gain under 4 meV more in the first or 8 meV in the second, and that gain is counted. One that runs out of steps may have up to 50 meV left. The size correction (after Kumagai and Oba) uses a static permittivity of 10.2 to 13.8 by axis. Of two sites it is on the one that is lowest at a charge of +1, by 0.43 eV in PBEsol. Its other charges were started only there, and on another site its levels may differ.", "VASP then ran HSE06 on three of the defect's structures and on the perfect cell, with the atoms held. Those are the states that were stable in r²SCAN or might become so, and the hybrid hasn't tested any other charge. The valence-band top is the perfect cell's highest level, moved by r²SCAN's step from its k-point to the true top, and the gap of 6.9 eV is HSE06's by our DFT code.", "As the Fermi level rises through the gap, the defect's charge goes from +1 to −1. (+1/−1) lies 5.45 eV above the valence-band top and 1.48 eV below the conduction-band bottom. It takes more than one electron at once (negative U), and there the charge 0 lies 0.61 eV higher.", "Counting from the valence-band top, the study from r²SCAN's energies, in the same gap, has (+1/−1) at 5.42 eV.", "At a charge of +1, it has 1 Si at 1.66 Å and 1 Ca at 2.50 Å, where O had 1 Si at 1.60 Å and 1 Ca at 2.26 Å. At a charge of −1, it has 1 Si at 2.00 Å, 1 Ca at 2.16 Å, 2 O at 2.38 Å and 1 Ba at 2.62 Å, where O had 1 Si at 1.60 Å and 1 Ca at 2.26 Å (of which 1 Si is now 2.70 Å away), and lies 1.5 Å off the site.", "HSE06 often makes so wide a gap too narrow, by a few tenths of an eV or, in the widest, by over 2 eV, so levels may lie further from one edge or both than is given, and one just inside the true gap may be missed.", "The remaining notes are on the crystal's structure and ground state.", "Learned potentials relaxed some other structures of this formula and put them higher, and DFT didn't calculate them, so one may still be lower."]}, "run_times": {"this_property": ["Our DFT code, r²SCAN single point (14 atoms, 72 k-points): 8 s on 4 vCPUs (AMD EPYC).", "Our DFT code, HSE06 single point with band energies (14 atoms, 36 k-points, bands at 1 k-point): 34 s on 16 vCPUs (AMD EPYC).", "Our DFT code, r²SCAN single point with band energies (14 atoms, 135 k-points, bands at 4 k-points): 8 s on 4 vCPUs (AMD EPYC).", "Our DFT code, r²SCAN DFPT Γ-point phonons, permittivity and Born charges with their ground state (14 atoms, 72 k-points, further k-points of its own for the field's response): 18 s on 16 vCPUs (AMD EPYC).", "pydefect, finite-size charge corrections, 11 runs: 2 to 3 s each on 4 vCPUs, summing to 24 s.", "Its runs, timed or not, include those on the perfect crystal, and the semilocal search for the defect's structures."]}}